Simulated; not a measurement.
{"formula": "Ca2HfSnN4", "space_group": "P2/m", "property": "spin–orbit splittings at the band edges", "method": {"name": "r²SCAN with spin–orbit coupling", "program": "dft", "known_error": "In our tests on 11 semiconductors with no atom heavier than tellurium, r²SCAN's split-off energies were typically 5% under the measured ones (in Carrier and Wei, arXiv:cond-mat/0403409), while its gaps are usually too narrow, and its spin splittings have had only one test against measurement (Sakano et al., arXiv:1205.3005)."}, "notes": ["The bands, and so the gap, were made self-consistent with spin–orbit coupling, with no atom moved.", "The crystal has an inversion, which with time reversal keeps every level twofold, so no band's spins are split.", "Coordinates of k are in the reciprocal axes of the conventional cell.", "The remaining notes are on the crystal's structure and ground state.", "The gap in r²SCAN is typically 20 to 30% too narrow, by our tests."], "values": {"r²SCAN_gap_without_the_coupling_eV": 1.58, "r²SCAN_gap_with_the_coupling_eV": 1.56, "valence_top_at": "Γ", "conduction_bottom_at": "zone-boundary point k = (0.5, 0.5, −0.5)", "valence_spin_splitting_meV": 0, "valence_spin_splitting_coefficient_α_eV_Å": 0, "conduction_spin_splitting_meV": 0, "conduction_spin_splitting_coefficient_α_eV_Å": 0}, "structure": {"cell": {"a": 5.728, "b": 3.281, "c": 5.915, "beta": 109.63}, "sites": [["Ca", "1a", 0, 0, 0], ["Ca", "1e", 0.5, 0.5, 0], ["Hf", "1f", 0, 0.5, 0.5], ["Sn", "1g", 0.5, 0, 0.5], ["N", "2m", 0.2302, 0, 0.719], ["N", "2n", 0.2607, 0.5, 0.2854]], "relaxed_in": "r²SCAN", "starting_structure": "a calculated one from the Alexandria database"}, "ground_state": {"method": "r²SCAN", "program": "dft", "energy_above_hull_meV_per_atom": 46, "magnetic_order": "none"}, "notes_on_the_results": {"notes": ["Without the coupling, the valence edge at Γ has three levels within 178 meV. With it, the second pair of levels there lies 92 meV lower than the first, and the third 221 meV lower. The closest fit to one threefold level has a split-off energy of 105 meV. That doesn't count as a value, since the fit misses one of the levels by 16 meV.", "Without the coupling, the conduction edge isn't a threefold level that lies clear of the other bands, so it gets no split-off energy."]}, "run_times": {"this_property": ["r²SCAN+SOC single point with band energies (8 atoms, 96 k-points, with a search for the band edges over many further k-points): 11 s on 16 vCPUs (AMD EPYC)."]}}